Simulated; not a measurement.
{"formula": "C7H5Br2NO2", "space_group": "P-1", "property": "electric field gradients and quadrupole couplings", "method": {"name": "r²SCAN+rVV10", "program": "dft", "known_error": "In our tests on 74 crystals, 83 quadrupole couplings of various elements lay typically 10% from the measured ones, and within 25% four times in five, though small ones can be far off."}, "notes": ["The gradients are for atoms at rest. Vzz is the tensor's principal value of largest size. A coupling is the size of eQVzz/h, for the isotope's tabulated quadrupole moment Q (Stone, IAEA, INDC(NDS)-0833, 2021). A site's number counts its element's sites in the structure's order.", "Our tests had no ²H, and no ¹⁴N in a molecule. Where water or a CH₃, NH₃ or NH₄ group turns, a measured coupling is an average, and can be far smaller.", "The remaining notes are on the crystal's structure and ground state.", "In a crystal of molecules, the gap in r²SCAN+rVV10 was typically 35 to 45% narrower than by G₀W₀ in our tests."], "caution": "Some of these results are doubtful; see the notes after them.", "structure": {"cell": {"a": 4.253, "b": 8.66, "c": 11.623, "alpha": 74.47, "beta": 80.08, "gamma": 79.11}, "sites": [["C", "2i", 0.0299, 0.4862, 0.2223], ["C", "2i", 0.074, 0.2195, 0.8178], ["C", "2i", 0.0849, 0.7709, 0.2798], ["C", "2i", 0.1063, 0.3644, 0.8455], ["C", "2i", 0.1908, 0.482, 0.3169], ["C", "2i", 0.2177, 0.6229, 0.3478], ["C", "2i", 0.2835, 0.3629, 0.9415], ["H", "2i", 0.0061, 0.3754, 0.2003], ["H", "2i", 0.2986, 0.0946, 0.9482], ["H", "2i", 0.309, 0.4788, 0.956], ["H", "2i", 0.3422, 0.619, 0.4225], ["H", "2i", 0.3274, 0.8645, 0.873], ["O", "2i", 0.192, 0.0748, 0.884], ["O", "2i", 0.4196, 0.7531, 0.9091], ["N", "2i", 0.4131, 0.2281, 0.0053], ["Br", "2i", 0.1206, 0.9645, 0.3194], ["Br", "2i", 0.385, 0.2797, 0.4059]], "relaxed_in": "r²SCAN+rVV10", "starting_structure": "a measured one from the Crystallography Open Database"}, "values": {"sites": {"C1": {"Vzz_1e21_V_per_m2": 2.48, "asymmetry": 0.13}, "C2": {"Vzz_1e21_V_per_m2": -2.8, "asymmetry": 0.14}, "C3": {"Vzz_1e21_V_per_m2": 2.82, "asymmetry": 0.89}, "C4": {"Vzz_1e21_V_per_m2": 1.39, "asymmetry": 0.67}, "C5": {"Vzz_1e21_V_per_m2": -2.98, "asymmetry": 0.96}, "C6": {"Vzz_1e21_V_per_m2": 2.4, "asymmetry": 0.31}, "C7": {"Vzz_1e21_V_per_m2": 2.5, "asymmetry": 0.35}, "H1": {"Vzz_1e21_V_per_m2": 2.85, "asymmetry": 0.08, "isotope": "2H", "quadrupole_coupling_size_MHz": 0.197, "highest_NQR_line_MHz": 0.152}, "H2": {"Vzz_1e21_V_per_m2": 2.54, "asymmetry": 0.26, "isotope": "2H", "quadrupole_coupling_size_MHz": 0.175, "highest_NQR_line_MHz": 0.143}, "H3": {"Vzz_1e21_V_per_m2": 2.67, "asymmetry": 0.08, "isotope": "2H", "quadrupole_coupling_size_MHz": 0.184, "highest_NQR_line_MHz": 0.142}, "H4": {"Vzz_1e21_V_per_m2": 2.83, "asymmetry": 0.08, "isotope": "2H", "quadrupole_coupling_size_MHz": 0.196, "highest_NQR_line_MHz": 0.15}, "H5": {"Vzz_1e21_V_per_m2": 3.47, "asymmetry": 0.2, "isotope": "2H", "quadrupole_coupling_size_MHz": 0.24, "highest_NQR_line_MHz": 0.192}, "O1": {"Vzz_1e21_V_per_m2": 14.0, "asymmetry": 0.62, "isotope": "17O", "quadrupole_coupling_size_MHz": 8.66, "highest_NQR_line_MHz": 2.44}, "O2": {"Vzz_1e21_V_per_m2": 20.5, "asymmetry": 0.73, "isotope": "17O", "quadrupole_coupling_size_MHz": 12.7, "highest_NQR_line_MHz": 3.51}, "N": {"Vzz_1e21_V_per_m2": -10.1, "asymmetry": 0.8, "isotope": "14N", "quadrupole_coupling_size_MHz": 4.99, "highest_NQR_line_MHz": 4.73}, "Br1": {"Vzz_1e21_V_per_m2": 77.6, "asymmetry": 0.06, "Vzz_axis": "towards a neighbouring C", "isotope": "79Br", "quadrupole_coupling_size_MHz": 579, "highest_NQR_line_MHz": 290}, "Br2": {"Vzz_1e21_V_per_m2": 75.3, "asymmetry": 0.04, "Vzz_axis": "towards a neighbouring C", "isotope": "79Br", "quadrupole_coupling_size_MHz": 562, "highest_NQR_line_MHz": 281}}}, "ground_state": {"method": "r²SCAN+rVV10", "program": "dft", "energy_above_hull_meV_per_atom": 372, "magnetic_order": "none"}, "notes_on_the_results": {"notes": ["By Löwdin's projections, Br1's p orbital along the axis of Vzz holds 1.18 electrons, and the two across it 1.94 each on average; Br2's p orbital along the axis of Vzz holds 1.19 electrons, and the two across it 1.94 each on average. These counts move charge from anions to cations, so they compare only between sites with like neighbours, and to about 0.03 electron. In our tests such counts followed large changes of a gradient, but not always those of about 10%.", "Where the asymmetry is near 1, Vzz's sign and axis say little."]}, "run_times": {"this_property": ["r²SCAN+rVV10 single point with electric field gradients (34 atoms, 120 k-points): 20 s on 16 vCPUs (AMD EPYC).", "r²SCAN+rVV10 single point (34 atoms, 120 k-points): 24 s on 16 vCPUs (AMD EPYC).", "Together these used 12 vCPU-minutes."]}}